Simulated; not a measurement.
{"formula": "Mg3MoN4", "space_group": "C2/m", "property": "band gap under pressure", "method": {"name": "r²SCAN, from cells of slightly less and more volume with the shape and atoms relaxed, at 0 K", "program": "dft", "known_error": "In our tests of r²SCAN on nine mostly stiff crystals without moments, the gap's dE/d ln V was on average 1.0 eV from the measured one and its dE/dP 7 meV per GPa, though a soft crystal's error per GPa can be many times that."}, "notes": ["The remaining notes are on the crystal's structure and ground state.", "The gap in r²SCAN is typically 20 to 30% too narrow, by our tests."], "caution": "The crystal's structure or ground state is in some doubt; see the notes after the results.", "structure": {"cell": {"a": 9.08, "b": 7.12, "c": 6.028, "beta": 90.48}, "sites": [["Mg", "4i", 0.1138, 0, 0.3238], ["Mg", "8j", 0.1175, 0.2678, 0.8317], ["Mo", "4i", 0.3316, 0, 0.6696], ["N", "4i", 0.1247, 0, 0.682], ["N", "4i", 0.3568, 0, 0.3663], ["N", "8j", 0.1234, 0.2755, 0.18]], "relaxed_in": "r²SCAN", "starting_structure": "a calculated one from the Materials Project"}, "values": {"gap_slope_with_pressure_meV_per_GPa": -69.1, "gap_slope_with_log_volume_eV": 7.06, "least_direct_gap_slope_with_log_volume_eV": 3.8, "hydrostatic_bulk_modulus_GPa": 102}, "ground_state": {"method": "r²SCAN", "program": "dft", "energy_above_hull_meV_per_atom": 30, "band_gap_eV": 2.04, "magnetic_order": "none"}, "notes_on_the_results": {"notes": ["With 2% less and more volume (steps of 0.02 in ln V), and the shape and atoms relaxed, the pressure changes by +2.15 and −1.93 GPa, which is a bulk modulus of 102 GPa. Each 1% of volume changes a by 0.73%, b by 0.19% and c by 0.09%, and the angles too.", "The r²SCAN gap changes by −142 meV when squeezed and by +140 meV when stretched, so dE/d ln V is 7.06 eV and dE/dP is −69.1 meV per GPa.", "The least direct gap changes by −77 meV when squeezed and by +76 meV when stretched, so its dE/d ln V is 3.80 eV and its dE/dP is −37.2 meV per GPa.", "The remaining notes are on the crystal's structure and ground state.", "The crystal lies 30 meV per atom above another structure of this formula, one from the Materials Project in space group Pmn2_1."]}, "run_times": {"this_property": ["r²SCAN relaxation in a fixed cell, 9 runs (16 atoms, 192 k-points): from 10 s (3 steps) to 18 s (5 steps) on 16 vCPUs (AMD EPYC), summing to 2.1 min.", "r²SCAN single point with band energies, 3 runs (16 atoms, 48 k-points): from 13 s (bands at 51 k-points) to 21 s (bands at 52 k-points) on 4 vCPUs (AMD EPYC), summing to 47 s.", "Together these used 37 vCPU-minutes."]}}